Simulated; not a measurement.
{"formula": "Na2PbO3", "space_group": "C2/m", "property": "effective masses", "method": {"name": "r²SCAN without spin–orbit coupling or phonons, as the bare bands' conductivity masses, averaged over each edge's carriers at 300 K", "program": "The DFT code and BoltzTraP2 26.3.1", "known_error": "We have no test on bands as narrow as its holes', whose masses depend strongly on the functional, and whose real carriers often hop as small polarons, while in our tests the electrons' masses of 12 semiconductors were 8% off HSE06's."}, "notes": ["A carrier's mass is the harmonic mean over directions.", "The distance to the next band is the least at one k-point, among the states within 0.1 eV of the edge.", "Coordinates of k are in the reciprocal axes of the conventional cell.", "The remaining notes are on the crystal's structure and ground state.", "The gap in r²SCAN is typically 20 to 30% too narrow, by our tests."], "caution": "Some of these results are doubtful; see the notes after them.", "values": {"electron_mass_mₑ": 0.35, "electron_masses_by_direction_mₑ": {"along a": 0.33, "along b": 0.33, "normal to the ab plane": 0.38}, "electron_density_of_states_mass_mₑ": 0.34, "effective_density_of_conduction_states_at_300_K_per_cm3": 4.9e+18, "conduction_bottom_at": "Γ", "distance_to_the_next_conduction_band_eV": 2.62, "hole_mass_mₑ": 6.1, "hole_masses_by_direction_mₑ": {"at 9° from a": 3.9, "along b": 6.3, "at 9° from the normal to the ab plane": 12}, "hole_density_of_states_mass_mₑ": 14, "effective_density_of_valence_states_at_300_K_per_cm3": 1.3e+21, "valence_top_at": "zone-boundary point k = (0, 0, 0.5)", "distance_to_the_next_valence_band_eV": 0.0}, "structure": {"cell": {"a": 5.734, "b": 9.918, "c": 5.816, "beta": 109.4}, "sites": [["Na", "2a", 0, 0, 0], ["Na", "2d", 0, 0.5, 0.5], ["Na", "4g", 0, 0.3409, 0], ["Pb", "4h", 0, 0.1672, 0.5], ["O", "4i", 0.2155, 0, 0.7239], ["O", "8j", 0.2441, 0.18, 0.2772]], "relaxed_in": "r²SCAN", "starting_structure": "a calculated one from the Open Quantum Materials Database"}, "ground_state": {"method": "r²SCAN", "program": "dft", "energy_above_hull_meV_per_atom": 0, "magnetic_order": "none"}, "notes_on_the_results": {"notes": ["A check of the slopes at some points suggests that the interpolation makes the holes about 12% too heavy."]}, "run_times": {"this_property": ["r²SCAN single point with band energies (12 atoms, 63 k-points, bands at 100 k-points): 22 s on 4 vCPUs (Intel Xeon).", "r²SCAN single point with band energies, 4 runs (12 atoms, 63 k-points): from 11 s (bands at 320 k-points) to 17 s (bands at 299 k-points) on 16 vCPUs (Intel Xeon), summing to 58 s.", "BoltzTraP2, band interpolation and Boltzmann transport (12 atoms, 8 bands, 621 irreducible k-points): 11 s on 4 vCPUs (Intel Xeon).", "Together these used 18 vCPU-minutes."]}}